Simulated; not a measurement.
{"formula": "Ti12CoGa3", "space_group": "Pmm2", "property": "relaxed structure and formation energy", "method": {"name": "r²SCAN", "program": "dft", "known_error": "On magnetic metals in our tests, it missed measured formation enthalpies by 0.08 eV per atom and volumes by 2% on average. Its competing phases and elements may have used any of our builds. Put on one zero, their energies agreed within 0.13 meV per atom in nine of ten, but about one magnetic run in fifty ended in another state."}, "notes": ["A learned potential took the relaxation's first steps, and DFT finished it. No distortion of lower symmetry was looked for, except any that an order of spins or orbitals brings, so the crystal may be unstable against one.", "The hull is built from a list of measured and predicted phases of these elements, in the same method. Most of those were relaxed by a learned potential and then loosely by DFT, which in a few left the potential's cell as it was.", "In our tests the cohesive energies of 22 transition metals missed by 0.4 eV per atom on average, and a compound carries its elements' errors in proportion.", "The states at the Fermi level are averaged over about 0.1 eV.", "A label such as Ti1 counts that element's sites, in the structure's order.", "The formation energy is relative to ω-Ti (lower in r²SCAN than its usual form), ferromagnetic fcc Co (lower in r²SCAN than its usual form) and α-Ga.", "Our list of phases has no other structure of this formula, so none was compared.", "r²SCAN puts the magnetic metals Cr, Fe and Co too low in energy beside many of their compounds, so one that has been made can seem unstable, most of all where that element is among its competing phases. In our tests, the formation energies of CoSb, Co₂P, Zr₂Co, HfCo₂, FeGe, FeSi and Cr₃Si lay about 0.1 to 0.2 eV per atom above measured ones, but those of Pt's alloys with Cr or Fe (CrPt₃, FePt, FePt₃ and Fe₃Pt) lay about as far below.", "r²SCAN can give a metal moments that are too large, or that the real one lacks, and can choose the wrong order."], "caution": "Some of these results are doubtful; see the notes after them.", "structure": {"cell": {"a": 4.06, "b": 15.834, "c": 3.971}, "sites": [["Ti", "1a", 0, 0, 0], ["Ti", "1b", 0, 0.5, 0.0359], ["Ti", "2g", 0, 0.1198, 0.5272], ["Ti", "2g", 0, 0.2453, 0.0346], ["Ti", "2g", 0, 0.373, 0.5349], ["Ti", "2h", 0.5, 0.1173, 0.0394], ["Ti", "2h", 0.5, 0.3736, 0.035], ["Co", "1c", 0.5, 0, 0.5046], ["Ga", "1d", 0.5, 0.5, 0.5353], ["Ga", "2h", 0.5, 0.245, 0.535]], "relaxed_in": "r²SCAN", "before_relaxation": {"source": "a calculated one from the Alexandria database", "space_group": "P4/mmm", "cell": {"a": 4.018, "c": 15.826}, "sites": [["Ti", "1a", 0, 0, 0], ["Ti", "1b", 0, 0, 0.5], ["Ti", "2g", 0, 0, 0.2447], ["Ti", "4i", 0, 0.5, 0.1176], ["Ti", "4i", 0, 0.5, 0.3736], ["Co", "1c", 0.5, 0.5, 0], ["Ga", "1d", 0.5, 0.5, 0.5], ["Ga", "2h", 0.5, 0.5, 0.2448]]}}, "values": {"formation_energy_eV_per_atom": -0.237, "energy_above_hull_meV_per_atom": 74, "cohesive_energy_eV_per_atom": 4.58, "band_gap_eV": 0.0, "states_at_fermi_level_per_eV_per_atom": 0.99, "unenhanced_sommerfeld_coefficient_mJ_per_K2_per_mol_of_atoms": 2.33, "density_g_per_cm3": 5.48, "volume_Å3_per_atom": 15.96, "magnetic_order": "antiferromagnetic", "kind_of_order_is_decided_in_this_method": true, "net_moment_μB_per_formula_unit": 0.0, "dimensions_of_bonding": 3, "is_polar": true, "nearest_neighbours_Å": {"Ti–Co": 2.62, "Ti–Ti": 2.67, "Ti–Ga": 2.82}, "neighbours": {"Ti1": "8 Ti (2 at 2.67, 4 at 2.76 and 2 at 2.83 Å) and 4 Co (2 at 2.83 and 2 at 2.85 Å) [cuboctahedron]", "Ti2, Ti4 and Ti5": "8 Ti at 2.79 to 2.87 Å and 4 Ga at 2.84 to 2.87 Å [cuboctahedron]", "Ti3 and Ti6": "8 Ti at 2.67 to 2.87 Å, 2 Co at 2.62 to 2.82 Å and 2 Ga at 2.82 to 2.85 Å [cuboctahedron]", "Ti7": "4 Ga (2 at 2.82 and 2 at 2.84 Å) and 8 Ti (4 at 2.84, 2 at 2.85 and 2 at 2.87 Å) [cuboctahedron]", "Co": "12 Ti at 2.62 to 2.85 Å [cuboctahedron]", "Ga1 and Ga2": "12 Ti at 2.82 to 2.87 Å [cuboctahedron]"}, "shortest_distances_of_other_pairs_Å": {"Co–Ga": 3.88, "Co–Co": 3.97, "Ga–Ga": 3.97}, "lowest_mixture_of_other_formulas": [{"formula": "Ti3Ga", "space_group": "P6_3/mmc", "share_of_atoms": 0.75, "formation_energy_eV_per_atom": -0.346, "structure_is_from": "the Materials Project"}, {"formula": "TiCo", "space_group": "Pm-3m", "share_of_atoms": 0.125, "formation_energy_eV_per_atom": -0.408, "structure_is_from": "the Materials Project"}, {"formula": "Ti", "share_of_atoms": 0.125}], "energy_above_that_mixture_meV_per_atom": 74}, "notes_on_the_results": {"notes": ["The crystal's relaxation began in space group P4/mmm with 16 atoms in the primitive cell, and didn't keep that symmetry.", "Against the structure on which the magnetic orders were first compared, the lowest one's relaxation strains the crystal by up to 1.4% and shifts atoms by up to 0.12 Å."]}, "run_times": {"relaxation_and_ground_state": ["The learned potential PET-OMat, first guess at the structure, which DFT may not use (16 atoms): 8 s on 4 vCPUs (AMD EPYC).", "r²SCAN single point, 2 runs (16 atoms): 27 s (196 k-points, light settings) and 43 s (32 k-points, spin-polarised) on 4 vCPUs (Intel Xeon).", "r²SCAN single point, 17 runs (spin-polarised): from 16 s (16 atoms, 196 k-points, light settings) to 14 min (64 atoms, 288 k-points) on 16 vCPUs (Intel Xeon), summing to 36 min.", "r²SCAN relaxation, 4 runs (spin-polarised): from 33 s (16 atoms, 243 k-points, 5 steps) to 5.0 min (64 atoms, 50 k-points, 5 steps) on 16 vCPUs (Intel Xeon), summing to 11 min.", "r²SCAN single point with band energies (32 atoms, 576 k-points, bands at 114 k-points, spin-polarised): 6.3 min on 16 vCPUs (Intel Xeon).", "Together these used 14 vCPU-hours."]}}